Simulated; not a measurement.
{"series": "Ions by the loss of Cl from Nb(NtBu)Clₙ, in the gas", "what_changes": "the number of Cl ligands, n", "about": "These values are gathered from the members' own records, and the series may have further members that aren't given here. A pair of members is compared in the methods that have both. The methods disagree on it if two put it in opposite orders, each by more than any stated margin, and it's otherwise too close to tell if one is within that margin. Signs are counted likewise. A percentage is null where the mean size is within the margin. Agreement between methods doesn't show that they're right.", "quantities": [{"quantity": "the threshold at 0 K of dissociative attachment, with the electron on what is lost, in eV", "methods_and_checks": ["A threshold is the least energy that an electron has to bring for the parts at rest, with no barrier or resonance calculated, and a negative one means that the step gives out energy. Single points in PySCF, in a triple-zeta basis with diffuse functions (quadruple zeta for CCSD(T)), on ωB97X-D3(BJ) structures, with a shared spin–orbit shift and, unless the value is vertical, zero-point energy. A member may never have been made. Each ion has the lowest form that any start reached. Other isomers weren't searched for, and may lie lower. Thresholds of attachment aren't checked against measurements."], "members": [{"member": "e⁻ + Nb(NtBu)Cl → Nb(NtBu) + Cl⁻", "ωB97M-V": 1.21, "PBE0-D3(BJ)": 1.12, "r²SCAN-D4": 1.16, "B2GP-PLYP-D3(BJ)": 1.3, "CCSD(T)": 1.22}, {"member": "e⁻ + Nb(NtBu)Cl2 → Nb(NtBu)Cl + Cl⁻", "ωB97M-V": 1.37, "PBE0-D3(BJ)": 1.38, "r²SCAN-D4": 1.41, "B2GP-PLYP-D3(BJ)": 1.52}, {"member": "e⁻ + Nb(NtBu)Cl3 → Nb(NtBu)Cl2 + Cl⁻", "ωB97M-V": 0.93, "PBE0-D3(BJ)": 1.05, "r²SCAN-D4": 1.1, "B2GP-PLYP-D3(BJ)": 1.19}], "agreement": {"margin": 0.05, "all methods": {"on_each_member's_sign": {"agree": 3, "disagree": 0}, "on_each_pair's_order": {"agree": 3, "disagree": 0}}, "PBE0-D3(BJ) against ωB97M-V": {"on_each_member's_sign": {"agree": 3, "disagree": 0}, "on_each_pair's_order": {"agree": 3, "disagree": 0}, "mean_difference": 0.0133, "mean_absolute_difference_as_percent_of_the_mean_size": 6.3, "mean_absolute_difference_in_changes_between_members_as_percent_of_their_mean_size": 47.7}, "r²SCAN-D4 against ωB97M-V": {"on_each_member's_sign": {"agree": 3, "disagree": 0}, "on_each_pair's_order": {"agree": 3, "disagree": 0}, "mean_difference": 0.0533, "mean_absolute_difference_as_percent_of_the_mean_size": 7.4, "mean_absolute_difference_in_changes_between_members_as_percent_of_their_mean_size": 50.0}, "B2GP-PLYP-D3(BJ) against ωB97M-V": {"on_each_member's_sign": {"agree": 3, "disagree": 0}, "on_each_pair's_order": {"agree": 3, "disagree": 0}, "mean_difference": 0.167, "mean_absolute_difference_as_percent_of_the_mean_size": 14.2, "mean_absolute_difference_in_changes_between_members_as_percent_of_their_mean_size": 38.6}}}, {"quantity": "the threshold at 0 K of dissociative ionisation, in eV", "methods_and_checks": ["A threshold is the least energy that an electron has to bring for the parts at rest, with no barrier or resonance calculated, and a negative one means that the step gives out energy. Single points in PySCF, in a triple-zeta basis with diffuse functions (quadruple zeta for CCSD(T)), on ωB97X-D3(BJ) structures, with a shared spin–orbit shift and, unless the value is vertical, zero-point energy. A member may never have been made. Each ion has the lowest form that any start reached. Other isomers weren't searched for, and may lie lower. The check that follows covers only the members that are marked as within it. On 16 measured thresholds of dissociative ionisation (of halomethanes, three hydrides and three carbonyls), ωB97M-V is off by a mean of 0.25 eV (2.1%), which passes the limit of 3% that was set beforehand, as do its trends."], "members": [{"member": "e⁻ + Nb(NtBu)Cl → Nb(NtBu)⁺ + Cl + 2 e⁻", "ωB97M-V": 11.06, "PBE0-D3(BJ)": 11.12, "r²SCAN-D4": 11.2, "B2GP-PLYP-D3(BJ)": 11.2, "CCSD(T)": 11.22}, {"member": "e⁻ + Nb(NtBu)Cl2 → Nb(NtBu)Cl⁺ + Cl + 2 e⁻", "ωB97M-V": 11.78, "PBE0-D3(BJ)": 11.69, "r²SCAN-D4": 11.76, "B2GP-PLYP-D3(BJ)": 11.72}, {"member": "e⁻ + Nb(NtBu)Cl3 → Nb(NtBu)Cl2⁺ + Cl + 2 e⁻", "ωB97M-V": 12.17, "PBE0-D3(BJ)": 12.1, "r²SCAN-D4": 12.15, "B2GP-PLYP-D3(BJ)": 12.12}], "agreement": {"margin": 0.05, "all methods": {"on_each_member's_sign": {"agree": 3, "disagree": 0}, "on_each_pair's_order": {"agree": 3, "disagree": 0}}, "PBE0-D3(BJ) against ωB97M-V": {"on_each_member's_sign": {"agree": 3, "disagree": 0}, "on_each_pair's_order": {"agree": 3, "disagree": 0}, "mean_difference": -0.0333, "mean_absolute_difference_as_percent_of_the_mean_size": 0.6, "mean_absolute_difference_in_changes_between_members_as_percent_of_their_mean_size": 13.5}, "r²SCAN-D4 against ωB97M-V": {"on_each_member's_sign": {"agree": 3, "disagree": 0}, "on_each_pair's_order": {"agree": 3, "disagree": 0}, "mean_difference": 0.0333, "mean_absolute_difference_as_percent_of_the_mean_size": 0.5, "mean_absolute_difference_in_changes_between_members_as_percent_of_their_mean_size": 14.4}, "B2GP-PLYP-D3(BJ) against ωB97M-V": {"on_each_member's_sign": {"agree": 3, "disagree": 0}, "on_each_pair's_order": {"agree": 3, "disagree": 0}, "mean_difference": 0.01, "mean_absolute_difference_as_percent_of_the_mean_size": 0.7, "mean_absolute_difference_in_changes_between_members_as_percent_of_their_mean_size": 18.0}}}, {"quantity": "the threshold at 0 K of dissociative attachment, with the electron on what remains, in eV", "methods_and_checks": ["A threshold is the least energy that an electron has to bring for the parts at rest, with no barrier or resonance calculated, and a negative one means that the step gives out energy. Single points in PySCF, in a triple-zeta basis with diffuse functions (quadruple zeta for CCSD(T)), on ωB97X-D3(BJ) structures, with a shared spin–orbit shift and, unless the value is vertical, zero-point energy. A member may never have been made. Each ion has the lowest form that any start reached. Other isomers weren't searched for, and may lie lower. Thresholds of attachment aren't checked against measurements."], "members": [{"member": "e⁻ + Nb(NtBu)Cl → Nb(NtBu)⁻ + Cl", "note": "In the reference determinant of CCSD(T), Nb(NtBu)⁻ is a mixture of spins (⟨S²⟩ is 2.29, against 2.00 for a pure triplet), which makes CCSD(T) and B2GP-PLYP-D3(BJ) less sure.", "ωB97M-V": 3.87, "PBE0-D3(BJ)": 3.93, "r²SCAN-D4": 4.04, "B2GP-PLYP-D3(BJ)": 4.04, "CCSD(T)": 3.69}, {"member": "e⁻ + Nb(NtBu)Cl2 → Nb(NtBu)Cl⁻ + Cl", "note": "The doublet of Nb(NtBu)Cl⁻ lies too close to its quartet to be sure of its spin.", "ωB97M-V": 3.55, "PBE0-D3(BJ)": 3.46, "r²SCAN-D4": 3.56, "B2GP-PLYP-D3(BJ)": 3.73}, {"member": "e⁻ + Nb(NtBu)Cl3 → Nb(NtBu)Cl2⁻ + Cl", "note": "The singlet of Nb(NtBu)Cl2⁻ lies too close to its triplet to be sure of its spin.", "ωB97M-V": 2.82, "PBE0-D3(BJ)": 2.93, "r²SCAN-D4": 3.1, "B2GP-PLYP-D3(BJ)": 3.22}], "agreement": {"margin": 0.05, "all methods": {"on_each_member's_sign": {"agree": 3, "disagree": 0}, "on_each_pair's_order": {"agree": 3, "disagree": 0}}, "PBE0-D3(BJ) against ωB97M-V": {"on_each_member's_sign": {"agree": 3, "disagree": 0}, "on_each_pair's_order": {"agree": 3, "disagree": 0}, "mean_difference": 0.0267, "mean_absolute_difference_as_percent_of_the_mean_size": 2.5, "mean_absolute_difference_in_changes_between_members_as_percent_of_their_mean_size": 19.0}, "r²SCAN-D4 against ωB97M-V": {"on_each_member's_sign": {"agree": 3, "disagree": 0}, "on_each_pair's_order": {"agree": 3, "disagree": 0}, "mean_difference": 0.153, "mean_absolute_difference_as_percent_of_the_mean_size": 4.5, "mean_absolute_difference_in_changes_between_members_as_percent_of_their_mean_size": 25.7}, "B2GP-PLYP-D3(BJ) against ωB97M-V": {"on_each_member's_sign": {"agree": 3, "disagree": 0}, "on_each_pair's_order": {"agree": 3, "disagree": 0}, "mean_difference": 0.25, "mean_absolute_difference_as_percent_of_the_mean_size": 7.3, "mean_absolute_difference_in_changes_between_members_as_percent_of_their_mean_size": 21.9}}}]}